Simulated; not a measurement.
{"formula": "RbPu2F7", "space_group": "Cmmm", "property": "orbital make-up of the electronic states", "method": {"name": "r²SCAN+U (U = 1 eV on Pu), with Löwdin's projections of the states", "program": "dft", "known_error": "We haven't tested it with a U on an f shell, and without a U another choice of orbitals often changes a share by 10 to 60% of itself, and typically moves a centre by 0.1 eV, or by 0.3 for an early metal's d and 0.7 for a metal's p."}, "notes": ["The DFT code projects the states on free atoms' orbitals, made orthogonal by Löwdin's method, and our own script averages over energy, so counts and shares are approximate.", "A shell's centre is the mean energy of the middle 80% of its filled states, over all its element's atoms, and its marks are the means around their 10% and 90% points. Its count includes its share of the bonds, so a formally empty shell has one too.", "What a shell has below the lowest energy that is counted, as in the 2s bands of N, O and F, is left out, so its count can be short.", "Energies are from the valence-band top, and states are counted down to −12 eV, or −17 for Rb 4p. A shell may have gaps between its marks, so its centre is a mean and needn't be a level. Weight in a distant band can pull a mark far out, and the centre too.", "The U lowers the filled states of the shell that it acts on and raises the empty ones, so these figures depend on its size.", "In reality the 5f states of Pu are much changed by spin–orbit coupling and by correlation, which are left out, so their figures are only a rough guide.", "The shares of the highest filled and the lowest empty state are means over any states that are degenerate with them. Those within 0.3 eV can differ, since a flatter band nearby can outweigh that state.", "The rest of the states lies in shells that aren't named, such as most elements' outer s, or in no orbital, as between the atoms. Most metals' empty p shells aren't projected on, so their neighbours' counts and shares take in part of that weight.", "The d shell of Pu is wide enough to take in part of the neighbours' states, so its weight in the filled states can be too high.", "These states are calculated without spin–orbit coupling, which would split Rb 4p.", "The remaining notes are on the crystal's structure and ground state.", "With spin–orbit coupling a gap in r²SCAN+U is usually too narrow, so it needn't be nearer the real one than the gap without.", "r²SCAN+U can choose the wrong magnetic order, or give one to a crystal that really has none."], "caution": "The crystal's structure or ground state is in some doubt; see the notes after the results.", "values": {"filled_shells": {"Rb 4p": {"electrons_per_atom": 6.0, "centre_eV": -11.17, "lower_mark_eV": -11.2, "upper_mark_eV": -11.0}, "Pu 6d": {"electrons_per_atom": 0.9, "centre_eV": -5.88, "lower_mark_eV": -6.6, "upper_mark_eV": -5.0}, "Pu 5f": {"electrons_per_atom": 5.2, "centre_eV": -0.37, "lower_mark_eV": -2.7, "upper_mark_eV": 0.0}, "F 2p": {"electrons_per_atom": 5.5, "centre_eV": -5.24, "lower_mark_eV": -6.2, "upper_mark_eV": -4.4}}, "shares_within_0.3_eV_of_the_valence_band_top_percent": {"Pu 5f": 97, "F 2p": 2, "the rest": 1}, "shares_within_0.3_eV_of_the_conduction_band_bottom_percent": {"Pu 5f": 94, "F 2p": 4, "Pu 6d": 1, "the rest": 2}, "shares_of_the_highest_filled_state_percent": {"Pu 5f": 96, "F 2p": 3, "the rest": 1}, "shares_of_the_lowest_empty_state_percent": {"Pu 5f": 95, "F 2p": 2, "Pu 6d": 2, "the rest": 1}}, "structure": {"cell": {"a": 7.362, "b": 11.957, "c": 4.551}, "sites": [["Rb", "2a", 0, 0, 0], ["Pu", "4j", 0, 0.3076, 0.5], ["F", "2c", 0.5, 0, 0.5], ["F", "4i", 0, 0.2905, 0], ["F", "8q", 0.1873, 0.145, 0.5]], "relaxed_in": "r²SCAN+U (U = 1 eV on Pu)", "starting_structure": "a calculated one from the Alexandria database"}, "ground_state": {"method": "r²SCAN+U", "program": "dft", "energy_above_hull_meV_per_atom": 82, "magnetic_order": "antiferromagnetic"}, "notes_on_the_results": {"notes": ["The highest energy at which Rb 4p holds most of the states is −11.00 eV, and the next band begins 3.85 eV above that.", "The remaining notes are on the crystal's structure and ground state.", "The ground state's moments on plutonium are the spins alone, without the orbital moments that spin–orbit coupling brings. The real moments on plutonium, and their order, may be quite different, or they may vanish.", "The electrons with a U may settle in several states, and this is the lowest that a search found in this cell."]}, "run_times": {"this_property": ["r²SCAN+U single point with density of states (20 atoms, 5×5×5 k-mesh, 10×10×10 k-mesh for the density of states, spin-polarised): 1.8 min on 16 vCPUs (Intel Xeon)."]}}